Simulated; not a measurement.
{"material": "amorphous Hf₉₄Y₆ oxide", "nominal_atomic_percent": {"Hf": 31.65, "O": 66.33, "Y": 2.02}, "how_its_cells_were_made": "The learned potential PET-MAD-S 1.6 cooled 6 melts of about 101 atoms (starting temperature 4400 to 4500 K) at 96 to 300 K/ps, with its pressure corrected to DFT's, to 45% of their starting temperature, and then to 300 K in a few ps. VASP, in r²SCAN+rVV10 without spin, then relaxed each glass's atoms and volume at 0 K. Springs kept the hot anions from pairing. So fast a quench leaves more disorder than a real glass has, and the composition may really crystallise or unmix.", "cells": 6, "density": {"method": "The volume that VASP's r²SCAN+rVV10 gave after the learned potential's quench.", "known_error": "It was 4% from the measured density (root mean square) in 45 oxide glasses and dense films.", "g_per_cm3": 9.23}, "thermal_conductivity": {"method": "Calculated by the harmonic theory of Allen and Feldman, in r²SCAN+rVV10 without spin, by our plane-wave PAW DFT code. That relaxed each cell's atoms again at its volume, to 0.003 eV/Å, and found its force constants by perturbation theory, at 500 eV and Γ. They were interpolated to 4×4×4 wavevectors, with the long-ranged forces of the Born charges. A mode's diffusivity sums its couplings to the others by the heat flux, and we gave that sum's delta function a Gaussian's standard deviation of 1.1 meV, which is four spacings of the lower half of the modes. The modes have Bose–Einstein statistics, and the structure is frozen at every temperature. Anharmonicity, the long free paths of sound waves, any electrons' heat and a film's interfaces are left out.", "known_error": "It usually reads low, and it failed its check on films. For about 55 bulk oxide glasses at room temperature, it gave a median 0.8 of the measured value, and 0.65 to 1.1 for eight in ten. About a quarter of those were measured as diffusivities, which we multiplied by our own heat capacities. For 19 oxide and nitride films the median was 0.8 too, but that range was 0.5 to 1.6, and it predicted the changes between one laboratory's films no better than assuming none. In–Zn and In–Ga–Zn oxides read 0.45 to 0.75, and no oxide of Hf or Zr could be checked. Other temperatures are nearly unchecked, and the cold values can be much lower still, as Si₃N₄'s was at 100 K.", "numerical_tests": "In tests on three to fourteen oxide cells each, other k-points, a higher cutoff or HSE06 moved the value at 300 K by under 2%. Twice the atoms moved Al₂O₃'s by 2%, and SiO₂'s by −1 ± 8%. VASP's force constants, with our own sum, agreed within 3% in two cells.", "at_300_k_w_per_m_k": 0.839, "its_standard_error_over_the_cells": 0.01, "by_cell_at_300_k_w_per_m_k": {"1": 0.819, "2": 0.813, "3": 0.878, "4": 0.829, "5": 0.838, "6": 0.856}, "thermal_diffusivity_at_300_k_mm2_per_s": 0.33, "by_temperature_w_per_m_k": {"100 K": 0.411, "150 K": 0.567, "200 K": 0.687, "250 K": 0.776, "300 K": 0.839, "400 K": 0.918, "500 K": 0.963, "600 K": 0.989}}, "minimum_thermal_conductivity": {"method": "Cahill and Pohl's formula, for comparison, with the speeds of sound from Voigt's averages of VASP's r²SCAN+rVV10 elastic constants. For those a learned potential proposed how the ions follow a strain.", "known_error": "For about 75 oxides and nitrides, the value at 300 K was a median 1.0 times the measured one, and 0.7 to 1.6 for eight in ten. Such cells' Young's moduli average about a fifth under the measured ones, so the speeds are probably a tenth low.", "longitudinal_and_transverse_speeds_km_per_s": [4.66, 2.41], "at_300_k_w_per_m_k": 0.89, "at_high_temperature_w_per_m_k": 0.98}, "thermodynamics": {"method": "Our harmonic sums over the same r²SCAN+rVV10 modes of our DFT code, at constant volume.", "known_error": "They weren't checked against measurements. They leave out anharmonicity, expansion, the glass transition and the configurational entropy.", "heat_capacity_j_per_g_k": {"100 K": 0.117, "150 K": 0.173, "200 K": 0.217, "250 K": 0.251, "300 K": 0.275, "400 K": 0.306, "500 K": 0.324, "600 K": 0.334}, "vibrational_entropy_at_300_k_j_per_k_and_mole_of_atoms": 20.5, "zero_point_energy_mev_per_atom": 67.1}, "vibrations": {"method": "Our sums over the same harmonic r²SCAN+rVV10 modes and Allen–Feldman diffusivities of our DFT code, with the cells pooled. A participation ratio is 1 where all atoms share a mode's energy equally.", "known_error": "They weren't checked against measurements. In four cells of various glasses, VASP's wavenumbers agreed within about 5 cm⁻¹ (root mean square). So small a cell describes the lowest band poorly, and overstates a localised mode's participation ratio.", "columns": ["per cent of the modes", "their mean diffusivity in mm²/s", "per cent of the conductivity at 300 K", "their mean participation ratio at Γ", "per cent of the infrared intensity at Γ, by the Born charges of every cell"], "by_wavenumber_per_cm": {"0 to 50": [2.0, 0.729, 5.9, 0.21, 0.1], "50 to 100": [8.3, 0.458, 15.0, 0.24, 0.7], "100 to 150": [10.4, 0.383, 15.4, 0.26, 1.3], "150 to 200": [9.3, 0.33, 11.6, 0.31, 3.0], "200 to 250": [7.8, 0.236, 6.7, 0.34, 6.2], "250 to 300": [6.7, 0.249, 5.7, 0.33, 11.9], "300 to 350": [6.4, 0.299, 6.3, 0.33, 16.3], "350 to 400": [6.8, 0.316, 6.5, 0.33, 14.9], "400 to 450": [7.0, 0.325, 6.5, 0.33, 12.1], "450 to 500": [7.1, 0.306, 5.7, 0.33, 10.5], "500 to 550": [6.5, 0.289, 4.6, 0.31, 7.4], "550 to 600": [5.9, 0.286, 3.7, 0.28, 6.1], "600 to 650": [4.3, 0.277, 2.4, 0.27, 3.4], "650 to 700": [3.3, 0.294, 1.7, 0.27, 1.6], "700 to 750": [3.7, 0.261, 1.5, 0.24, 2.1], "750 to 800": [2.9, 0.155, 0.6, 0.16, 1.3], "800 to 850": [1.2, 0.055, 0.1, 0.06, 0.7], "850 to 900": [0.2, 0.084, 0.0, 0.02, 0.4]}}, "dielectric_response": {"method": "Perturbation theory in r²SCAN+rVV10 by our DFT code, on a shifted 2×2×2 mesh, with the ions' part from the harmonic modes at Γ. One soft mode can dominate that part in a cell, so these are medians over every cell.", "known_error": "These weren't themselves checked against measurements. In 356 oxide cells both constants were a median 2% above those of a method in VASP, whose static constant erred by about 25% against measured oxides. That one was 1.6 to 1.8 times too high for five of nine films with much La or Zr, and only 0.4 to 0.6 of the four highest measured constants, those of Nb₂O₅, SrTa₂O₆, LaLuO₃ and a bismuth borate.", "electronic_dielectric_constant": 4.37, "static_dielectric_constant": 19.3, "mean_born_charges_e": {"Hf": 4.96, "O": -2.49, "Y": 3.95}}, "notes_on_the_results": {"remarks": ["3 of the 6 melts showed Bragg peaks at first, and ended amorphous only when cooled again, faster."]}, "run_times": ["r²SCAN+rVV10 relaxation, perturbation theory with a field and Allen–Feldman sums in our DFT code, 6 runs (101 atoms): 825 to 888 s each on 16 vCPUs (AMD EPYC)."]}